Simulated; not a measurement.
{"molecule": "CrO2F2", "what": "The cross section and rate for the ionisation of difluorodioxochromium by electrons, with its polarisability, in the gas", "formula": "CrF2O2", "about": "Each species is calculated as one molecule in vacuum, in its lowest form found. Molecules are chosen to fill series, and some have never been made.", "series": ["The ions of MO2F2, in the gas", "The ions of CrO2X2, in the gas", "The ions of CrOₙF2, in the gas", "The ions of CrO2Fₙ, in the gas"], "method": {"structure": "The lowest form found of the neutral, a singlet, from starts that the learned potential OrbMol-v2 proposed. It was relaxed in ωB97X-D3(BJ), in PySCF.", "cross_section": "The binary-encounter-Bethe (BEB) model of Kim and Rudd (Phys. Rev. A 50, 3954), a formula with no fitted constant, on the binding and kinetic energies of Hartree–Fock orbitals from PySCF 2.15.1. Those are in def2-TZVP. The level with the largest share (100%) of the orbital that ωB97X-D3(BJ)'s ion lacks is moved to ωB97M-V's vertical ionisation energy, as is any that lies above that, and the others keep Hartree–Fock's energies, which are often too deep. The rates depend strongly on those levels, so they're rougher than the peak. It's the total over all the ions that a collision gives, but leaves out excitation followed by autoionisation. Orbitals of like energies are listed together. Atoms beyond Ne have that basis uncontracted, and SBKJC core potentials, after Huo and Kim (Chem. Phys. Lett. 319, 576). Ionisation from those cores is left out.", "on_G₀W₀'s_levels": "The same sum, on ωB97X-D3(BJ)'s orbitals in that basis, with their binding energies from PySCF's G₀W₀ (density-fitted, by analytic continuation), and with no level moved. Each estimates a band of the photoelectron spectrum, without spin–orbit coupling, though beyond about 20 eV a real band often breaks up into satellites. Levels that DFT puts deeper than 40 eV only keep DFT's energies, and are marked so. A level's make-up is Löwdin's, in the free atoms' orbitals.", "dipole_and_polarisability": "ωB97M-V without its VV10 term, in PySCF, with all electrons in x2c-TZVPPall and diffuse functions. The polarisability is the electronic part alone, from the dipole in small static fields."}, "checks_against_measurements": ["On 1 measured peak cross section of a transition metal's compound, BEB on Hartree–Fock's levels is off by 0.30 Å² (2.0%), but that is too few to judge. BEB on G₀W₀'s levels is off by 9.7%.", "The rates, and the cross sections away from the peak, aren't checked.", "On 23 measured first photoelectron bands of transition metals' compounds (mostly closed shells), G₀W₀ is off by a mean of 0.25 eV (2.6%) and at most 0.7 eV, which passes the limit of 5% that was set beforehand. Their deeper levels aren't checked.", "On 16 measured polarisabilities (of hydrides, halides, three metallocenes and OsO4), ωB97M-V is off by a mean of 0.31 Å³ (3.6%), which passes the limit of 6% that was set beforehand, as do its trends. It had no case like this one, so this counts as unchecked."], "doubts": ["Some of these results are doubtful; see the notes after them."], "vertical_ionisation_energy_eV": {"ωB97M-V": 12.87, "PBE0-D3(BJ)": 12.73, "r²SCAN-D4": 12.61, "B2GP-PLYP-D3(BJ)": 14.86, "CCSD(T)": 13.26}, "Hartree–Fock_orbitals_[binding_eV,kinetic_eV,electrons]": [[15.3, 68.1, 2, "moved to the ionisation energy"], [16.0, 68.3, 2], [16.5, 79.9, 4], [18.3, 86.5, 4], [18.7, 74.2, 2], [19.8, 79.7, 4], [20.3, 90.6, 6], [36.9, 87.9, 4], [43.6, 107.5, 4], [70.8, 85.1, 6], [106.2, 46.9, 2], [563.4, 794.7, 4], [716.6, 1013.4, 4]], "BEB_cross_section_Å²": {"15 eV": 0.0966, "20 eV": 0.668, "30 eV": 2.74, "50 eV": 5.08, "70 eV": 6.12, "100 eV": 6.69, "200 eV": 6.31, "500 eV": 4.26, "1000 eV": 2.74}, "its_peak": {"eV": 120, "Å²": 6.76}, "BEB_rate_coefficient_for_Maxwellian_electrons_m³_per_s": {"kT = 2 eV": {"value": 1.7e-17, "with_the_methods'_highest_and_lowest_ionisation_energies": [9.1e-18, 1.9e-17]}, "kT = 3 eV": {"value": 2.7e-16, "with_the_methods'_highest_and_lowest_ionisation_energies": [1.9e-16, 2.8e-16]}, "kT = 5 eV": {"value": 3.1e-15, "with_the_methods'_highest_and_lowest_ionisation_energies": [2.6e-15, 3.2e-15]}, "kT = 10 eV": {"value": 2.6e-14, "with_the_methods'_highest_and_lowest_ionisation_energies": [2.4e-14, 2.6e-14]}}, "on_G₀W₀'s_levels": {"G₀W₀_levels_[binding_eV,kinetic_eV,electrons,make-up]": [[13.2, 70.5, 2, "95% O 2p"], [14.3, 76.0, 2, "60% O 2p, 35% F 2p"], [14.5, 87.2, 2, "54% F 2p, 37% O 2p"], [14.7, 79.3, 2, "70% O 2p, 21% F 2p"], [15.6, 84.8, 4, "76% F 2p, 20% O 2p"], [16.1, 78.7, 2, "62% F 2p, 29% O 2p"], [17.1, 93.4, 2, "34% O 2p, 31% Cr 3d"], [17.2, 87.7, 6, "44% F 2p, 32% Cr 3d"], [17.6, 97.1, 2, "61% F 2p, 27% Cr 3d"], [30.6, 89.5, 4, "84% O 2s"], [36.9, 109.1, 4, "92% F 2s"], [59.6, 83.5, 6, "97% Cr 3p", "DFT's"], [89.6, 45.9, 2, "96% Cr 3s", "DFT's"], [525.9, 793.9, 4, "100% O 1s", "DFT's"], [674.8, 1012.9, 4, "100% F 1s", "DFT's"]], "BEB_cross_section_Å²": {"15 eV": 0.118, "20 eV": 1.36, "30 eV": 3.81, "50 eV": 6.48, "70 eV": 7.61, "100 eV": 8.17, "200 eV": 7.54, "500 eV": 5.02, "1000 eV": 3.21}, "its_peak": {"eV": 114, "Å²": 8.21}, "BEB_rate_coefficient_for_Maxwellian_electrons_m³_per_s": {"kT = 2 eV": 2.9e-17, "kT = 3 eV": 4.5e-16, "kT = 5 eV": 4.8e-15, "kT = 10 eV": 3.6e-14}, "agreement": "Its first level, at 13.18 eV, is 2% above ωB97M-V's vertical ionisation energy. Its peak is 21% above that on Hartree–Fock's levels, and its rate at kT = 3 eV is 70% above theirs."}, "in_ωB97M-V": {"dipole_moment_D": 0.19, "mean_polarisability_Å³": 5.68}, "atoms_in_ωB97X-D3(BJ)_Å": "Cr 0.000 0.000 0.000; O -0.221 -1.081 -1.059; O -1.360 0.599 0.360; F 0.710 -0.690 1.389; F 1.021 1.218 -0.621", "notes_on_the_results": {"doubts": ["ωB97M-V is 0.39 eV from CCSD(T) for the vertical ionisation energy, so the main value is unsure.", "The double hybrid lies 1.99 eV outside the other functionals' range for the vertical ionisation energy. Either side may be wrong, as where one determinant describes a species badly.", "In ωB97M-V, CrO2F2⁺ at the neutral's structure is a mixture of spins (⟨S²⟩ is 0.91, against 0.75 for a pure doublet), and no energy is corrected for that."]}, "run_times": ["ωB97X-D3(BJ) relaxations of a neutral species, with its vibrations, and its single points in four functionals and with spin–orbit coupling, and its ions at that structure, its Hartree–Fock orbitals and its dipole in small fields, in PySCF (5 atoms): 422 s on 4 vCPUs (AMD EPYC).", "ωB97X-D3(BJ) single points of a neutral and its cation, with the neutral's Hartree–Fock orbitals and G0W0 levels, in PySCF (5 atoms): 55 s on 4 vCPUs (AMD EPYC)."]}